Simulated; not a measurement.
{"formula": "RhIrZnSi", "space_group": "F-43m", "property": "orbital make-up of the electronic states", "method": {"name": "r²SCAN, with Löwdin's projections of the states", "program": "our DFT code", "known_error": "In our tests on 61 crystals, our DFT code and VASP agreed within 0.05 eV on a centre and 1 point on a share nine times in ten, but another choice of orbitals often changes a share by 10 to 60% of itself, and typically moves a centre by 0.1 eV, or by 0.3 for an early metal's d and 0.7 for a metal's p."}, "notes": ["Our DFT code projects the states on free atoms' orbitals, made orthogonal by Löwdin's method, and our own script averages over energy, so counts and shares are approximate.", "A shell's centre is the mean energy of the middle 80% of its filled states, over all its element's atoms, and its marks are the means around their 10% and 90% points. Its count includes its share of the bonds, so a formally empty shell has one too.", "In our tests against measurement (in arXiv:1505.05245 and arXiv:2007.11150), r²SCAN put the d states of Zn and Cd 1.6 to 3.2 eV too high.", "Energies are from the Fermi level, and states are counted down to −12 eV, or −17 for Zn 3d and Si 3p. A shell may have gaps between its marks, so its centre is a mean and needn't be a level. Weight in a distant band can pull a mark far out, and the centre too.", "Densities of states are of both spins, and are converged to about 5%, except beside narrow peaks and in dips. Those at the Fermi level are averaged over about 0.1 eV, so beside a steep edge they take in its tail.", "The rest of the states lies in shells that aren't named, such as most elements' outer s, or in no orbital, as between the atoms. Most metals' empty p shells aren't projected on, so their neighbours' counts and shares take in part of that weight.", "These states are calculated without spin–orbit coupling, which would split Ir 5d."], "values": {"filled_shells": {"Rh 4d": {"electrons_per_atom": 8.6, "centre_eV": -3.67, "lower_mark_eV": -6.9, "upper_mark_eV": -1.8}, "Ir 5d": {"electrons_per_atom": 8.3, "centre_eV": -3.95, "lower_mark_eV": -7.2, "upper_mark_eV": -1.8}, "Zn 3d": {"electrons_per_atom": 10.0, "centre_eV": -8.21, "lower_mark_eV": -8.6, "upper_mark_eV": -6.7}, "Si 3p": {"electrons_per_atom": 2.9, "centre_eV": -5.86, "lower_mark_eV": -8.7, "upper_mark_eV": -2.5}}, "states_at_the_fermi_level_per_eV_per_atom": 0.4, "mean_states_per_eV_per_atom_in_ranges_from_the_fermi_level": {"−1.5 to 0 eV": 0.21, "−0.3 to 0 eV": 0.26, "0 to 0.3 eV": 0.61, "0 to 1.5 eV": 0.49}, "shares_at_the_fermi_level_percent": {"Rh 4d": 41, "Ir 5d": 29, "Si 3p": 14, "the rest": 17}, "states_at_the_fermi_level_per_eV_per_atom_of_its_element": {"Rh 4d": 0.65, "Ir 5d": 0.47, "Zn 3d": 0.006, "Si 3p": 0.22}}, "structure": {"cell": {"a": 5.917}, "sites": [["Rh", "4a", 0, 0, 0], ["Ir", "4b", 0.5, 0.5, 0.5], ["Zn", "4c", 0.25, 0.25, 0.25], ["Si", "4d", 0.75, 0.75, 0.75]], "relaxed_in": "r²SCAN", "starting_structure": "a calculated one from the Alexandria database"}, "ground_state": {"method": "r²SCAN", "program": "our DFT code", "energy_above_hull_meV_per_atom": 77, "magnetic_order": "none"}, "notes_on_the_results": {"notes": ["Within 1.5 eV of the Fermi level the density of states, per eV and atom and averaged over about 0.1 eV, is highest (0.73) at +0.30 eV. It stays above half of that from −0.03 to +1.28 eV. Within 1.5 eV of the Fermi level it is lowest (0.15) at −0.45 eV."]}, "run_times": {"this_property": ["Our DFT code, r²SCAN single point with density of states (4 atoms, 10×10×10 k-mesh, 19×19×19 k-mesh for the density of states): 14 s on 4 vCPUs (AMD EPYC)."]}}